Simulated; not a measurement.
{"material": "amorphous SiO₂/largely crystalline HfO₂ with an oxide layer of 75% Sr and 25% Lu", "family": "dipole layers between amorphous silica and largely crystalline hafnia", "design": {"dopant": "Sr", "codopant": "Lu", "share": 25}, "added_cations_1e14_per_cm2": {"Lu": 1.81, "Sr": 5.44}, "method": "Learned potentials made this structure. NEP89 quenched the two films, and PET-MAD relaxed them, and then, with every mass set to 25 u, melted the middle of the stack at 5000 K, held it at 3200 K for 4.5 ps, cooled it to 1400 K in 9 ps and then to 100 K, and relaxed it. r²SCAN at 500 eV (PAW, Γ point, dipole correction) then relaxed it for up to 12 steps, towards 0.12 eV/Å. Atoms tagged 0 stayed where the potentials put them, and those tagged 2 moved as one body. The undoped stacks' and crystalline oxides' values were calculated beforehand in the DFT code, with the same PAW files. A threshold shift is the vacuum step of a blank, which is the same stack with a layer of HfO₂, less this stack's.", "check_against_measurements": "This method missed its check: for six elements, differences between mean shifts were 0.32 V off, where 0.25 was allowed and predicting no change gives 0.44. That supports a large change's direction, and not its size. The other quantities are unchecked. No measured shift was compared for Lu. Measured with Sr alone, in other stacks: the most negative of five caps of unknown dose (Kirsch et al., Applied Physics Letters, 2008), whose shifts were 0.25 to 0.6 V in size (Sivasubramani et al., VLSI Symposium 2007).", "limits": "There is no silicon channel, gate metal or fixed charge, and the layer was put at the interface by hand. The potentials have no explicit long-range electrostatics. PET-MAD's energies favour large dipoles more than r²SCAN's do, so it probably exaggerates differences between layers. The slab's free faces can set its gap. The melt's height is fixed by an assumed volume for each oxide, which the added thickness mostly repeats.", "note": "This is one small glass. Its step scatters from glass to glass by 0.6 to 1.2 V, depending on the layer, so only the mean of many is a prediction. A state's shares are as the DFT code divides it among the atoms, and another division would give other shares.", "zero_of_the_shifts": "The blank only adds HfO₂ to HfO₂, which should shift nothing, yet its vacuum step lies 0.26 ± 0.05 V from that of the stack with no layer, for an unknown cause. So the zero of these shifts is unsure by about that much, and those from the blank were mostly more negative than the measured ones.", "threshold_shift_of_all_cells_V": {"mean": -1.041, "standard_error": 0.085, "cells": 128, "mean_from_the_stack_with_no_layer": -0.776}, "r2SCAN": {"vacuum_step_hafnia_less_silica_eV": -0.432, "slab_gap_eV": 3.814, "highest_filled_state_shares": {"O": 0.95, "Si": 0.0, "Hf": 0.04, "Sr": 0.0, "Lu": 0.0}, "lowest_empty_state_shares": {"O": 0.5, "Si": 0.08, "Hf": 0.0, "Sr": 0.16, "Lu": 0.26}, "threshold_shift_V": -1.464, "largest_force_left_eV_per_angstrom": 0.114, "dopants": {"Lu": {"effective_coordination_number": 5.38, "oxygen_bond_angstrom": 2.2, "share_of_its_oxygens_on_Si": 0.45, "share_of_its_oxygens_on_Hf": 0.55}, "Sr": {"effective_coordination_number": 5.37, "oxygen_bond_angstrom": 2.545, "share_of_its_oxygens_on_Si": 0.85, "share_of_its_oxygens_on_Hf": 0.37}}, "Si_O_Si_bridges": 38, "oxygens_on_one_Si": 20, "O_O_bonds": 0}, "structure_from_the_learned_potentials": {"cell_angstrom": [10.5, 10.5, 29.0], "elements": "O O O O Si Si O Si Si Si Si O O Si O O O O Si O O O Si O O O Si Si O Si Si Si Si O O O O Si O O O Si O Si O O O O Si O O O O O O Si Si O Si O O O O O Si O O O O Si O O Hf O O O O O O O O O O O O O O Hf O Hf O Hf O O Hf O O O O O Hf Hf O Hf O O O O O Hf O Hf Hf Hf O Hf O Hf O Hf O O O O O O Hf Hf Hf O Hf O O O Hf Hf Hf O O O O Hf Hf O O O Sr Sr Sr O Sr Sr O O O O O Sr Lu Lu O", "tags": "11100110101111110100100100100100010101110111101110000011010011101010010111211112112221122211221212112121222222211222121212121112221211212112111211111111111111111", "positions_angstrom": [[0.59, 4.806, 12.038], [8.355, 4.027, 14.671], [8.38, 4.139, 18.241], [1.158, 9.436, 7.226], [10.282, 9.322, 8.032], [6.956, 5.355, 12.197], [3.931, 9.157, 12.797], [3.871, 9.848, 6.54], [8.156, 0.595, 16.512], [7.702, 5.45, 6.491], [3.26, 0.428, 9.254], [1.408, 5.966, 16.047], [3.976, 7.424, 10.649], [9.978, 5.563, 11.204], [1.948, 2.385, 15.883], [9.898, 1.417, 10.563], [6.388, 6.367, 6.292], [1.799, 8.666, 11.38], [8.786, 3.986, 8.884], [4.925, 8.612, 6.37], [9.969, 4.79, 9.662], [4.45, 1.598, 8.861], [5.206, 7.167, 7.053], [0.496, 1.609, 13.128], [5.641, 7.363, 8.618], [8.546, 9.056, 5.452], [3.408, 8.792, 11.305], [4.771, 2.083, 7.348], [7.656, 3.997, 5.757], [0.142, 7.002, 16.106], [1.164, 9.407, 5.614], [3.706, 4.853, 7.948], [9.131, 0.048, 5.855], [4.784, 5.015, 9.297], [3.899, 6.18, 7.012], [7.98, 3.249, 10.116], [9.299, 10.493, 7.484], [8.293, 1.729, 10.691], [5.952, 0.687, 18.29], [3.207, 0.971, 14.051], [9.624, 7.906, 7.571], [0.228, 8.696, 11.064], [9.222, 6.359, 15.411], [9.966, 0.916, 12.183], [3.857, 10.151, 10.54], [0.422, 7.996, 5.206], [1.947, 1.209, 9.488], [6.236, 6.343, 11.114], [5.15, 6.527, 9.928], [3.931, 3.467, 7.116], [6.352, 2.299, 7.216], [4.395, 0.877, 6.305], [0.125, 0.099, 5.148], [2.744, 9.601, 5.355], [8.382, 1.467, 12.366], [3.391, 2.277, 15.132], [9.46, 7.758, 5.936], [10.128, 7.195, 11.128], [7.792, 2.586, 6.562], [8.871, 6.288, 5.715], [6.232, 3.907, 12.165], [7.005, 0.969, 10.192], [8.511, 5.303, 11.788], [8.246, 1.367, 5.573], [4.451, 0.08, 13.424], [8.867, 2.793, 7.773], [0.052, 7.17, 17.758], [2.251, 5.004, 8.647], [7.91, 5.144, 8.097], [7.862, 5.478, 15.059], [3.472, 9.816, 8.128], [10.447, 9.324, 9.618], [9.939, 0.565, 19.677], [5.231, 8.554, 17.875], [1.422, 9.436, 23.849], [8.327, 5.872, 20.153], [2.778, 7.593, 18.309], [2.953, 9.534, 16.39], [5.821, 4.104, 18.11], [6.664, 5.938, 23.852], [3.092, 9.505, 20.137], [9.128, 0.411, 15.277], [1.736, 7.686, 22.032], [9.479, 9.441, 23.799], [9.476, 5.945, 23.806], [0.394, 2.319, 19.884], [3.867, 3.667, 14.496], [5.516, 0.688, 23.42], [4.266, 4.195, 21.839], [8.108, 5.941, 22.33], [5.657, 9.418, 20.177], [4.338, 7.777, 19.678], [4.266, 0.688, 21.834], [6.992, 4.19, 22.036], [7.161, 5.748, 18.346], [6.991, 0.689, 22.036], [3.098, 5.892, 20.184], [4.222, 5.948, 23.797], [7.412, 2.021, 16.52], [0.56, 4.166, 18.136], [5.52, 4.19, 23.424], [4.573, 0.773, 19.839], [6.99, 7.69, 22.038], [4.418, 4.226, 19.682], [1.739, 0.688, 22.032], [9.518, 0.689, 21.846], [9.478, 2.439, 23.801], [6.665, 9.44, 23.852], [1.737, 4.192, 22.026], [2.854, 9.437, 22.316], [4.223, 9.44, 23.789], [2.082, 9.565, 18.294], [4.795, 10.268, 16.597], [0.274, 0.688, 23.427], [9.518, 4.192, 21.847], [5.516, 7.689, 23.424], [6.805, 5.805, 16.256], [0.274, 4.188, 23.428], [8.0, 7.64, 18.313], [0.272, 7.686, 23.43], [0.414, 9.211, 19.625], [1.42, 5.934, 23.85], [8.43, 9.424, 20.198], [1.421, 2.441, 23.843], [3.174, 4.414, 18.05], [3.153, 2.515, 20.113], [7.053, 2.524, 18.517], [2.857, 5.939, 22.319], [8.106, 9.44, 22.328], [4.224, 2.44, 23.788], [9.79, 4.073, 19.728], [6.665, 2.439, 23.848], [4.605, 1.75, 16.071], [0.749, 0.572, 17.952], [8.108, 2.439, 22.326], [9.616, 7.593, 19.678], [2.855, 2.441, 22.314], [7.138, 9.784, 16.51], [8.37, 2.366, 20.121], [9.519, 7.686, 21.846], [0.128, 8.401, 15.348], [1.68, 5.845, 18.459], [7.01, 9.393, 18.664], [4.266, 7.688, 21.836], [5.654, 2.514, 20.032], [3.396, 0.661, 18.218], [6.576, 2.425, 14.261], [1.064, 0.078, 15.098], [0.357, 3.868, 14.388], [5.216, 1.148, 12.471], [4.172, 5.433, 16.045], [8.29, 8.734, 14.511], [0.362, 5.945, 19.994], [5.438, 10.116, 14.62], [10.008, 9.73, 12.169], [5.568, 6.145, 19.522], [8.578, 0.499, 18.131], [1.454, 3.391, 10.134], [5.564, 2.312, 10.815], [1.881, 2.457, 18.213], [7.032, 6.101, 13.703]]}, "structure_after_r2SCAN": {"cell_angstrom": [10.5, 10.5, 29.0], "elements": "O O O O Si Si O Si Si Si Si O O Si O O O O Si O O O Si O O O Si Si O Si Si Si Si O O O O Si O O O Si O Si O O O O Si O O O O O O Si Si O Si O O O O O Si O O O O Si O O Hf O O O O O O O O O O O O O O Hf O Hf O Hf O O Hf O O O O O Hf Hf O Hf O O O O O Hf O Hf Hf Hf O Hf O Hf O Hf O O O O O O Hf Hf Hf O Hf O O O Hf Hf Hf O O O O Hf Hf O O O Sr Sr Sr O Sr Sr O O O O O Sr Lu Lu O", "tags": "11100110101111110100100100100100010101110111101110000011010011101010010111211112112221122211221212112121222222211222121212121112221211212112111211111111111111111", "positions_angstrom": [[0.616, 4.756, 12.02], [8.369, 3.801, 14.444], [8.45, 3.674, 17.981], [1.158, 9.436, 7.226], [10.282, 9.322, 8.032], [6.979, 5.278, 12.123], [4.03, 8.984, 12.705], [3.871, 9.848, 6.54], [8.236, 0.14, 16.242], [7.702, 5.45, 6.491], [3.274, 0.401, 9.274], [1.46, 5.583, 15.79], [3.942, 7.286, 10.594], [10.005, 5.505, 11.185], [1.982, 2.087, 15.697], [9.934, 1.346, 10.478], [6.388, 6.367, 6.292], [1.811, 8.554, 11.388], [8.786, 3.986, 8.884], [4.925, 8.612, 6.37], [9.998, 4.753, 9.641], [4.45, 1.598, 8.861], [5.206, 7.167, 7.053], [0.551, 1.524, 13.012], [5.641, 7.363, 8.618], [8.546, 9.056, 5.452], [3.414, 8.665, 11.25], [4.771, 2.083, 7.348], [7.656, 3.997, 5.757], [0.254, 6.679, 15.882], [1.164, 9.407, 5.614], [3.706, 4.853, 7.948], [9.131, 0.048, 5.855], [4.821, 4.975, 9.246], [3.899, 6.18, 7.012], [7.992, 3.199, 10.091], [9.299, 10.493, 7.484], [8.334, 1.648, 10.59], [6.036, 0.215, 18.038], [3.27, 0.798, 13.855], [9.624, 7.906, 7.571], [0.252, 8.622, 11.038], [9.283, 6.072, 15.276], [9.983, 0.845, 12.106], [3.845, 10.031, 10.499], [0.422, 7.996, 5.206], [1.978, 1.195, 9.534], [6.271, 6.302, 11.062], [5.172, 6.473, 9.895], [3.931, 3.467, 7.116], [6.352, 2.299, 7.216], [4.395, 0.877, 6.305], [0.125, 0.099, 5.148], [2.744, 9.601, 5.355], [8.395, 1.374, 12.259], [3.452, 2.037, 15.009], [9.46, 7.758, 5.936], [10.114, 7.144, 11.136], [7.792, 2.586, 6.562], [8.871, 6.288, 5.715], [6.22, 3.861, 12.085], [7.061, 0.904, 10.039], [8.526, 5.231, 11.706], [8.246, 1.367, 5.573], [4.539, -0.049, 13.244], [8.867, 2.793, 7.773], [0.213, 6.871, 17.524], [2.251, 5.004, 8.647], [7.91, 5.144, 8.097], [7.907, 5.235, 14.913], [3.472, 9.816, 8.128], [10.49, 9.271, 9.604], [9.997, 0.092, 19.417], [5.306, 8.108, 17.576], [1.461, 8.942, 23.58], [8.385, 5.392, 19.905], [2.91, 7.097, 17.979], [3.048, 9.121, 16.092], [5.907, 3.639, 17.903], [6.704, 5.444, 23.583], [3.144, 8.997, 19.858], [9.243, 0.008, 15.027], [1.776, 7.192, 21.763], [9.519, 8.947, 23.53], [9.515, 5.451, 23.538], [0.447, 1.846, 19.608], [3.986, 3.425, 14.413], [5.556, 0.194, 23.152], [4.306, 3.701, 21.57], [8.148, 5.447, 22.061], [5.734, 8.924, 19.893], [4.418, 7.321, 19.408], [4.306, 0.194, 21.565], [7.032, 3.696, 21.767], [7.219, 5.279, 18.157], [7.031, 0.195, 21.767], [3.128, 5.413, 19.919], [4.262, 5.454, 23.528], [7.494, 1.564, 16.275], [0.628, 3.725, 17.878], [5.56, 3.696, 23.155], [4.648, 0.287, 19.586], [7.03, 7.196, 21.77], [4.469, 3.745, 19.419], [1.779, 0.194, 21.763], [9.558, 0.195, 21.577], [9.518, 1.945, 23.532], [6.705, 8.946, 23.583], [1.776, 3.698, 21.757], [2.894, 8.943, 22.047], [4.263, 8.946, 23.52], [2.136, 9.067, 18.017], [4.861, 9.896, 16.362], [0.313, 0.194, 23.158], [9.557, 3.698, 21.578], [5.556, 7.195, 23.156], [6.832, 5.432, 16.101], [0.314, 3.694, 23.159], [8.098, 7.157, 18.061], [0.311, 7.192, 23.161], [0.49, 8.761, 19.408], [1.46, 5.44, 23.581], [8.484, 8.959, 19.93], [1.461, 1.947, 23.574], [3.248, 3.981, 17.781], [3.213, 2.032, 19.836], [7.115, 2.056, 18.274], [2.896, 5.445, 22.05], [8.146, 8.946, 22.059], [4.263, 1.946, 23.519], [9.85, 3.604, 19.465], [6.705, 1.945, 23.579], [4.6, 1.429, 15.976], [0.828, 0.085, 17.672], [8.148, 1.945, 22.058], [9.688, 7.152, 19.437], [2.895, 1.947, 22.045], [7.24, 9.318, 16.212], [8.432, 1.87, 19.852], [9.558, 7.192, 21.577], [0.289, 8.037, 15.057], [1.749, 5.389, 18.234], [7.097, 8.909, 18.366], [4.305, 7.194, 21.567], [5.713, 2.024, 19.782], [3.465, 0.15, 17.972], [6.546, 2.255, 14.182], [1.171, -0.225, 14.869], [0.385, 3.642, 14.367], [5.248, 1.043, 12.275], [4.154, 5.33, 15.857], [8.482, 8.375, 14.185], [0.402, 5.489, 19.726], [5.567, 10.026, 14.405], [10.031, 9.658, 12.122], [5.612, 5.678, 19.298], [8.659, -0.002, 17.852], [1.524, 3.378, 10.186], [5.643, 2.29, 10.707], [1.95, 1.989, 17.972], [7.09, 5.996, 13.623]]}, "run_times": ["melt and quench of 2 cells with the learned potential PET-MAD, 64 runs (161 atoms): 2,335 to 5,266 s each on 4 vCPUs (AMD EPYC, Intel Xeon).", "r²SCAN relaxation, 128 runs (161 atoms): 110 to 1,275 s each on 16 vCPUs (AMD EPYC, Intel Xeon).", "HSE06 single point, 4 runs (161 atoms): 382 to 676 s each on 16 vCPUs (AMD EPYC)."]}